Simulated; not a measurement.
{"formula": "MgSnSe2", "space_group": "R-3m", "property": "phonon spectrum", "method": {"name": "harmonic phonons by finite displacements in r²SCAN", "program": "The DFT code for the forces and phonopy 4.13 for the interpolation, with our own scripts for the force constants and sums", "known_error": "In our tests of r²SCAN on insulators without moments, the highest optical frequency at Γ, without any longitudinal shift, was typically 1.3% from the measured one (91 crystals) and the entropy at 298 K 1.2% (62), with nine in ten within about 6 and 4%, but one soft polar mode was 30% too low."}, "notes": ["The force constants are from frozen waves at 8 distinct wavevectors, on a superlattice that is at least 16 Å across.", "The LO–TO splitting is from Born charges and ε∞ found by perturbation theory with r²SCAN.", "The optical frequencies at Γ are without the shift of the longitudinal modes.", "The sums over the modes are given whether or not the crystal survives to each temperature, and leave out anharmonicity and thermal expansion.", "An instability between the calculated wavevectors could be missed, as could a weak one to a uniform strain.", "The Debye temperature is that of a Debye spectrum with the same mean frequency, and can lie far from the usual one, which rests on the sound waves.", "The dispersion's lines are in the reciprocal axes of the conventional cell, and run from Γ up to the wave that doubles the primitive cell. A point with * is interpolated, which is least sure for the lowest branches, and can make a real mode imaginary. At ζ = 0 the longitudinal modes have their shift for that direction.", "Wavevectors q are in the reciprocal axes of the conventional cell.", "The values leave out spin–orbit coupling."], "structure": {"cell": {"a": 4.072, "c": 20.226}, "sites": [["Mg", "3a", 0, 0, 0], ["Sn", "3b", 0, 0, 0.5], ["Se", "6c", 0, 0, 0.2594]], "relaxed_in": "r²SCAN", "starting_structure": "a calculated one from the Alexandria database"}, "values": {"has_imaginary_modes": false, "highest_frequency_cm-1": 276, "optical_frequencies_at_gamma_cm-1": [50, 50, 82, 116, 116, 157, 169, 169, 229], "highest_longitudinal_frequency_at_gamma_cm-1": 275, "frequencies_at_zone_boundary_cm-1": {"q = (1/2, 0, 1/2)": [34, 46, 66, 67, 104, 110, 123, 136, 137, 177, 180, 226], "q = (0, 0, 3/2)": [43, 43, 66, 66, 81, 81, 93, 108, 182, 182, 182, 275], "q = (0, 1/2, 1)": [45, 53, 72, 82, 98, 111, 113, 127, 156, 163, 169, 223]}, "dispersion_cm-1": {"(ζ, 0, 0)": {"ζ = 0": [0, 0, 0, 50, 82, 104, 117, 117, 157, 169, 229, 249], "ζ = 3/8*": [49, 55, 63, 86, 99, 101, 111, 127, 150, 175, 179, 229], "ζ = 3/4": [46, 47, 58, 69, 75, 94, 116, 142, 149, 169, 194, 208], "ζ = 9/8*": [42, 48, 63, 66, 84, 85, 102, 118, 153, 177, 203, 254], "ζ = 3/2": [45, 53, 72, 82, 98, 111, 113, 127, 156, 163, 169, 223]}, "(ζ, ζ, 0)": {"ζ = 0": [0, 0, 0, 50, 82, 104, 117, 117, 157, 169, 229, 249], "ζ = 1/6*": [43, 57, 81, 82, 89, 102, 114, 115, 145, 172, 194, 229], "ζ = 1/4": [45, 70, 78, 82, 99, 115, 116, 130, 150, 164, 181, 204], "ζ = 1/3*": [34, 69, 83, 84, 96, 103, 126, 136, 145, 165, 196, 200], "ζ = 1/2": [45, 53, 72, 82, 98, 111, 113, 127, 156, 163, 169, 223]}, "(0, 0, ζ)": {"ζ = 0": [0, 0, 0, 50, 50, 117, 117, 157, 167, 169, 169, 275], "ζ = 3/8*": [18, 18, 28, 50, 50, 112, 112, 149, 171, 172, 172, 275], "ζ = 3/4*": [33, 33, 52, 52, 54, 101, 101, 136, 177, 177, 177, 276], "ζ = 9/8*": [41, 41, 59, 59, 78, 89, 89, 120, 180, 181, 181, 275], "ζ = 3/2": [43, 43, 66, 66, 81, 81, 93, 108, 182, 182, 182, 275]}}, "density_of_states": {"bin_width_cm-1": 20, "percent_of_modes": [0, 2, 13, 16, 13, 13, 9, 8, 10, 5, 6, 3, 1, 0]}, "mean_frequency_cm-1": 118, "mean_frequency_by_element_cm-1": {"Mg": 178, "Sn": 75, "Se": 108}, "debye_temperature_of_the_mean_frequency_K": 225, "widest_gap_cm-1": 0, "zero_point_energy_meV_per_atom": 21.9, "vibrational_free_energy_meV_per_atom": {"50 K": 21, "100 K": 14, "200 K": -13, "298 K": -51, "600 K": -214, "1000 K": -489}, "vibrational_entropy_J_per_K_mol_atoms": {"50 K": 6.9, "100 K": 17.8, "200 K": 32.9, "298 K": 42.3, "600 K": 59.5, "1000 K": 72.2}, "isochoric_heat_capacity_J_per_K_mol_atoms": {"50 K": 11.7, "100 K": 19.4, "200 K": 23.3, "298 K": 24.2, "600 K": 24.7, "1000 K": 24.9}, "isochoric_specific_heat_at_298_K_J_per_g_K": 0.321, "mean_on_site_force_constant_N_per_m": {"Mg": 48, "Sn": 50, "Se": 61}, "rms_displacement_along_one_axis_at_298_K_Å": {"Mg": 0.12, "Sn": 0.13, "Se": 0.111}, "rms_displacement_along_one_axis_at_0_K_Å": {"Mg": 0.066, "Sn": 0.047, "Se": 0.048}, "rms_displacement_by_axis_at_298_K_Å": {"Mg": {"c": 0.119, "perpendicular to c": 0.12}, "Sn": {"c": 0.145, "perpendicular to c": 0.122}, "Se": {"c": 0.114, "perpendicular to c": 0.11}}}, "ground_state": {"method": "r²SCAN", "program": "dft", "energy_above_hull_meV_per_atom": 89, "magnetic_order": "none"}, "notes_on_the_results": {"notes": ["The zone's boundary is listed only where a wave doubles the cell. The softest mode there has 65% of its kinetic energy on Se and 35% on Sn, and moves the atoms mostly along c. Se moves furthest.", "The spectrum has no gap wider than 6 cm⁻¹.", "The remaining notes are on the crystal's structure and ground state.", "At its size, the gap in r²SCAN is typically 20 to 40% too narrow, by our tests, and can be under half the real one."]}, "run_times": {"this_property": ["r²SCAN single point, 7 runs (4 atoms, 800 k-points): 9 to 51 s each on 4 vCPUs (Intel Xeon), summing to 4.2 min.", "r²SCAN single point, 27 runs: from 12 s (8 atoms, 400 k-points) to 88 s (16 atoms, 200 k-points) on 16 vCPUs, summing to 20 min.", "r²SCAN DFPT permittivity and Born charges with their ground state (4 atoms, 256 k-points, further k-points of its own for the field's response): 72 s on 4 vCPUs (Intel Xeon).", "phonopy, phonon spectrum and thermal properties from given force constants (4 atoms): 1 s on 4 vCPUs (AMD EPYC).", "phonopy, phonon density of states from given force constants (4 atoms): 1 s on 4 vCPUs (AMD EPYC).", "phonopy, phonon dispersion from given force constants (4 atoms): 1 s on 4 vCPUs (AMD EPYC).", "Together these used 5.8 vCPU-hours."]}}